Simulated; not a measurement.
{"formula": "Ba3Sc4O9", "space_group": "R-3m", "property": "point defect", "of": {"defect": "Sc on Ba's site", "site": ["Ba", "6c", 0, 0, 0.4211]}, "method": {"name": "HSE06 supercell at one k-point, with the atoms held where r²SCAN left them after a search in PBEsol, and corrected for its size", "program": "VASP 6.6.1, with our DFT code for the band gap and the permittivities, and pydefect 0.10.1 for the correction", "known_error": "This sort of defect wasn't checked systematically, but donors' levels deeper than 0.1 eV were 0.3 eV from measured ones on average, and anion vacancies' 0.5 eV."}, "notes": ["Where Sc has a partly filled d or f shell, its levels are less sure, since its structures and spins are r²SCAN's, and a hybrid too can misplace such a shell.", "The remaining notes are on the crystal's structure and ground state.", "The gap in r²SCAN is typically 20 to 30% too narrow, by our tests."], "caution": "Some of these results are doubtful; see the notes after them.", "values": {"host_band_gap_eV": 4.95, "stable_charges": [1, 0, -1], "transition_levels": [{"charges": "+1/0", "above_valence_band_eV": 4.08, "below_conduction_band_eV": 0.87}, {"charges": "0/-1", "above_valence_band_eV": 4.68, "below_conduction_band_eV": 0.28}]}, "structure": {"cell": {"a": 5.789, "c": 23.816}, "sites": [["Ba", "3a", 0, 0, 0], ["Ba", "6c", 0, 0, 0.4211], ["Sc", "6c", 0, 0, 0.1577], ["Sc", "6c", 0, 0, 0.2821], ["O", "9e", 0.5, 0, 0], ["O", "18h", 0.1614, 0.8386, 0.7769]], "relaxed_in": "r²SCAN", "starting_structure": "a calculated one, made by putting other elements into a structure from the Materials Project or the Crystallography Open Database and relaxing it with the learned potential PET-OMat"}, "ground_state": {"method": "r²SCAN", "program": "our DFT code", "energy_above_hull_meV_per_atom": 0, "magnetic_order": "none"}, "notes_on_the_results": {"notes": ["Charges from +1 to −1 were calculated, in a supercell of 64 atoms whose images lie 10.4 Å apart. There, at one mean-value k-point, away from Γ, VASP relaxed ten defect structures with PBEsol, and then, with r²SCAN, the best at each charge that the defect held. A relaxation stops, often at its first step in the second functional, once it is predicted to gain under 4 meV more in the first or 8 meV in the second, and that gain is counted. One that runs out of steps may have up to 50 meV left. The size correction (after Kumagai and Oba) uses a static permittivity of 24 to 31 by axis. Of two sites it is on the one that is lowest at a charge of +1, by 1.33 eV in PBEsol. Its other charges were started only there, and on another site its levels may differ.", "VASP then ran HSE06 on three of the defect's structures and on the perfect cell, with the atoms held. Those are the states that were stable in r²SCAN or might become so, and the hybrid hasn't tested any other charge. The valence-band top is the perfect cell's highest level, moved by r²SCAN's step from its k-point to the true top, and the gap of 5.0 eV is HSE06's by our DFT code.", "As the Fermi level rises through the gap, the defect's charge goes from +1 to 0, then −1. (+1/0) lies 4.08 eV above the valence-band top and 0.87 eV below the conduction-band bottom. (0/−1) lies 4.68 eV above the valence-band top and 0.28 eV below the conduction-band bottom.", "Counting from the valence-band top, the study from r²SCAN's energies, in the same gap, has (+1/0) at 4.00 eV; (0/−1) at 4.58 eV.", "At a charge of +1, it has 5 O at 2.03 to 2.23 Å, where Ba had 9 O at 2.68 to 2.94 Å (of which 4 O are now 3.26 to 3.54 Å away), and lies 0.6 Å off the site, and 2 O atoms have moved 0.8 to 0.9 Å towards the defect's site. At a charge of 0, with one unpaired electron and 69% of the atoms' spin on one Sc, it has 4 O at 2.10 to 2.14 Å, where Ba had 9 O at 2.68 to 2.94 Å (of which 5 O are now 3.12 to 3.90 Å away), and lies 0.9 Å off the site. At a charge of −1, it has 4 O at 2.09 to 2.18 Å, where Ba had 9 O at 2.68 to 2.94 Å (of which 5 O are now 3.23 to 4.01 Å away), and lies 0.9 Å off the site.", "Places off the site weren't searched at a charge of +1, and so small an ion may lie lower at one. Only the nearest neighbours are listed, so longer bonds may be left out.", "HSE06 often makes so wide a gap too narrow, by a few tenths of an eV or, in the widest, by over 2 eV, so levels may lie further from one edge or both than is given, and one just inside the true gap may be missed."]}, "run_times": {"this_property": ["Our DFT code, r²SCAN single point (16 atoms, 49 k-points): 5 s on 4 vCPUs (AMD EPYC).", "Our DFT code, HSE06 single point with band energies (16 atoms, 25 k-points, bands at 4 k-points): 52 s on 16 vCPUs (AMD EPYC).", "Our DFT code, r²SCAN single point with band energies (16 atoms, 108 k-points, bands at 4 k-points): 9 s on 4 vCPUs (AMD EPYC).", "Our DFT code, r²SCAN DFPT Γ-point phonons, permittivity and Born charges with their ground state (16 atoms, 49 k-points, further k-points of its own for the field's response): 27 s on 16 vCPUs (AMD EPYC).", "pydefect, finite-size charge corrections, 11 runs: 2 to 3 s each on 4 vCPUs (AMD EPYC), summing to 27 s.", "Its runs, timed or not, include those on the perfect crystal, and the semilocal search for the defect's structures."]}}